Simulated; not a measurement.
{"series": "Ions by the loss of Cl from MCl3(NHMe2), in the gas", "what_changes": "the central atom, M", "about": "These values are gathered from the members' own records, and the series may have further members that aren't given here. A pair of members is compared in the methods that have both. The methods disagree on it if two put it in opposite orders, each by more than any stated margin, and it's otherwise too close to tell if one is within that margin. Signs are counted likewise. A percentage is null where the mean size is within the margin. Agreement between methods doesn't show that they're right.", "quantities": [{"quantity": "the threshold at 0 K of dissociative attachment, with the electron on what is lost, in eV"}, {"quantity": "the threshold at 0 K of dissociative ionisation, in eV", "methods_and_checks": ["A threshold is the least energy that an electron has to bring for the parts at rest, with no barrier or resonance calculated, and a negative one means that the step gives out energy. Single points in PySCF, in a triple-zeta basis with diffuse functions (quadruple zeta for CCSD(T)), on ωB97X-D3(BJ) structures, with a shared spin–orbit shift and, unless the value is vertical, zero-point energy. A member may never have been made. Each ion has the lowest form that any start reached. Other isomers weren't searched for, and may lie lower. The check that follows covers only the members that are marked as within it. On 16 measured thresholds of dissociative ionisation (of halomethanes, three hydrides and three carbonyls), ωB97M-V is off by a mean of 0.25 eV (2.1%), which passes the limit of 3% that was set beforehand, as do its trends."], "members": [{"member": "e⁻ + ScCl3(NHMe2) → ScCl2(NHMe2)⁺ + Cl + 2 e⁻", "ωB97M-V": 11.34, "PBE0-D3(BJ)": 11.26, "r²SCAN-D4": 11.31, "B2GP-PLYP-D3(BJ)": 11.37, "CCSD(T)": 11.42}, {"member": "e⁻ + YCl3(NHMe2) → YCl2(NHMe2)⁺ + Cl + 2 e⁻", "ωB97M-V": 11.15, "PBE0-D3(BJ)": 11.06, "r²SCAN-D4": 11.1, "B2GP-PLYP-D3(BJ)": 11.16, "CCSD(T)": 11.18}, {"member": "e⁻ + LaCl3(NHMe2) → LaCl2(NHMe2)⁺ + Cl + 2 e⁻", "ωB97M-V": 10.67, "PBE0-D3(BJ)": 10.59, "r²SCAN-D4": 10.6, "B2GP-PLYP-D3(BJ)": 10.69, "CCSD(T)": 10.65}, {"member": "e⁻ + BCl3(NHMe2) → BCl2(NHMe2)⁺ + Cl + 2 e⁻", "ωB97M-V": 10.18, "PBE0-D3(BJ)": 10.17, "r²SCAN-D4": 10.16, "B2GP-PLYP-D3(BJ)": 10.08, "CCSD(T)": 10.2}, {"member": "e⁻ + AlCl3(NHMe2) → AlCl2(NHMe2)⁺ + Cl + 2 e⁻", "ωB97M-V": 11.24, "PBE0-D3(BJ)": 11.2, "r²SCAN-D4": 11.26, "B2GP-PLYP-D3(BJ)": 11.18, "CCSD(T)": 11.25}, {"member": "e⁻ + GaCl3(NHMe2) → GaCl2(NHMe2)⁺ + Cl + 2 e⁻", "ωB97M-V": 10.92, "PBE0-D3(BJ)": 10.87, "r²SCAN-D4": 10.94, "B2GP-PLYP-D3(BJ)": 10.88, "CCSD(T)": 10.93}, {"member": "e⁻ + InCl3(NHMe2) → InCl2(NHMe2)⁺ + Cl + 2 e⁻", "ωB97M-V": 10.85, "PBE0-D3(BJ)": 10.76, "r²SCAN-D4": 10.85, "B2GP-PLYP-D3(BJ)": 10.78, "CCSD(T)": 10.84}, {"member": "e⁻ + SbCl3(NHMe2) → SbCl2(NHMe2)⁺ + Cl + 2 e⁻", "ωB97M-V": 9.59, "PBE0-D3(BJ)": 9.59, "r²SCAN-D4": 9.64, "B2GP-PLYP-D3(BJ)": 9.5, "CCSD(T)": 9.54}], "agreement": {"margin": 0.05, "all methods": {"on_each_member's_sign": {"agree": 8, "disagree": 0}, "on_each_pair's_order": {"agree": 26, "disagree": 0, "too_close_to_tell": 2}}, "PBE0-D3(BJ) against ωB97M-V": {"on_each_member's_sign": {"agree": 8, "disagree": 0}, "on_each_pair's_order": {"agree": 28, "disagree": 0}, "mean_difference": -0.055, "mean_absolute_difference_as_percent_of_the_mean_size": 0.5, "mean_absolute_difference_in_changes_between_members_as_percent_of_their_mean_size": 6.2}, "r²SCAN-D4 against ωB97M-V": {"on_each_member's_sign": {"agree": 8, "disagree": 0}, "on_each_pair's_order": {"agree": 27, "disagree": 0, "too_close_to_tell": 1}, "mean_difference": -0.01, "mean_absolute_difference_as_percent_of_the_mean_size": 0.3, "mean_absolute_difference_in_changes_between_members_as_percent_of_their_mean_size": 7.1}, "B2GP-PLYP-D3(BJ) against ωB97M-V": {"on_each_member's_sign": {"agree": 8, "disagree": 0}, "on_each_pair's_order": {"agree": 27, "disagree": 0, "too_close_to_tell": 1}, "mean_difference": -0.0375, "mean_absolute_difference_as_percent_of_the_mean_size": 0.5, "mean_absolute_difference_in_changes_between_members_as_percent_of_their_mean_size": 9.0}, "CCSD(T) against ωB97M-V": {"on_each_member's_sign": {"agree": 8, "disagree": 0}, "on_each_pair's_order": {"agree": 28, "disagree": 0}, "mean_difference": 0.00875, "mean_absolute_difference_as_percent_of_the_mean_size": 0.3, "mean_absolute_difference_in_changes_between_members_as_percent_of_their_mean_size": 6.6}}}, {"quantity": "the threshold at 0 K of dissociative attachment, with the electron on what remains, in eV"}]}